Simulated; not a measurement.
{"film": "amorphous In–Ga–Zn oxide (In:Ga:Zn = 5:1:3)", "defect": "one added H", "series": "Added H atoms in amorphous In–Ga–Zn oxide (In:Ga:Zn = 5:1:3), from site to site", "method": "Plane-wave PAW DFT in our DFT code, at the one k-point (¼, ¼, ¼) and at the film's own fixed lattice. r²SCAN found the structures, with the middle of a smooth cutoff at 330 eV in the searches and then at 540 eV. HSE06, DD-PBE0 and HISS are single points at those structures, at 510 eV. DD-PBE0 has 1/ε∞ = 0.255 of exact exchange, by the film's calculated ε∞, and HISS is a double range-separated hybrid. An even number of electrons was relaxed without spin, and then tested for a lower magnetic state in r²SCAN, but in the hybrids only at saddles with a narrow gap. \"HSE06, relaxed\" is no single point, but has each structure converged again in HSE06. At each charge DFT relaxed starting structures about the site, and for a full shell that stayed there a learned potential proposed more. The lowest form at the site was taken, which needn't be the lowest in the cell. Where hops were searched, it then settled, step by step, into any lower minimum that it reaches with its electrons kept, either over less than 0.2 eV or, if that minimum is no hop away, by a way no higher than its lowest hop. Values are for the settled form unless they say otherwise. H was searched throughout one sphere, of radius 3.5 Å about an O, so its forms lie at different places. At +1 it's a hydroxyl. At −1 it was searched as H⁻ on metal, and separately as a hydroxyl beside two electrons that metals trap within 4.2 Å of the H, and a level takes the lower of those in each method unless it says otherwise. That second search mostly began by drawing two metals together as the O between them made way. It had no learned potential, hops or settling, so how fast its form arises is unknown, and charge 0 wasn't started from it. A hop moves an O or H by over 1.5 Å to another site, or changes what an H is bonded to. It keeps any trapped electrons at every minimum and saddle on its way, and in r²SCAN has a barrier back of at least 0.15 eV. Its barrier is r²SCAN's highest saddle over the start, with no zero-point energy or correction for images. Where it has several, those within 0.1 eV of that one were tested too, and some lower ones, as where its prefactor is large. Its rate adds the waiting time over any of them that lengthens the wait by a quarter or more in some method. An untested one may still be the slowest. A rate is along that one way, and counts no time in any minimum but the start. A hop's end may fall further. A single hop may be undone, so these aren't the activation energies of diffusion. Climbing-image nudged elastic bands (NEBs) ran towards the likeliest neighbouring minima. A saddle was sought at each hump, and any that converged was relaxed down both sides, until saddles, or NEBs with no hump, joined the two ends, or a few rounds had run. The lowest hops found are given, with each sort of end in turn. Rates are from harmonic transition-state theory with quantum modes and no thermal expansion, times Skodje and Truhlar's tunnelling factor for a parabolic barrier. A prefactor is one saddle's rate divided by exp(−barrier/kT), so it includes the zero-point energy, which the barrier leaves out. Every method's rate has r²SCAN's prefactor, in which any other mode within 15 cm⁻¹ of zero counts as 15. The modes are the whole cell's, at the lower cutoff. Structures and charges are r²SCAN's. In, Ga and Zn count as bonded to O within 2.65, 2.35 and 2.5 Å, and to H within 2.45, 2.2 and 2.25. A bond to O is broken or made if it passes that by 0.15 Å on both sides. Coordinates are in Å from the O, the vacant site, the H or the middle of two H.", "film's_making": "The film is modelled by 6 cubic, periodic and stoichiometric cells of 168 atoms, with no surface and no hydrogen of their own. A learned potential cooled each from a melt, at 10 K/ps from 1,900 to 700 K, at no pressure. 2 more of this film's cells were dropped for beginning to crystallise. r²SCAN relaxed the cells to zero pressure, though a cube keeps a shear stress of about 1 GPa, and aged them: it put a vacancy (neutral, and +2) or a proton at each O, or a hydride beside each metal atom, relaxed, undid that and relaxed again, and kept any form that was over 0.04 eV lower with no O–O or metal–metal bond. A wider search can still find lower ones. A sputtered or ALD film isn't made so, and its structure may differ.", "known_errors": "At 34 sites r²SCAN's search was repeated with twice the effort and another seed. Of their 50 lowest barriers, 37 stayed within 0.05 eV. The rest moved by a median of 24%, and three several-fold, mostly as the defect began in another form. At the full cutoff and with opposite finite differences, 12 hops' r²SCAN prefactors moved by 0.08 of a decade (root mean square; 20%), but the harmonic approximation itself wasn't tested. Converged again in cells eight times as large, in r²SCAN at the lower cutoff, 61 barriers moved by 0.10 eV (root mean square; 12% of their mean), and most where the defect rearranges the film widely. Nine more had saddles whose filled level lay over r²SCAN's conduction edge or within 0.3 eV of it, and at least four of those ionised. Even with their electrons kept at the defect, the nine fell by 25% on average (17% in HSE06 at those structures), and two by over 75%. At the same structures, 31 r²SCAN barriers differed in VASP by 0.05 eV (root mean square; 6%). Against the RPA at the same structures, 36 barriers of defects with H were on average 12% lower in r²SCAN, and 7 to 8% in HSE06 and DD-PBE0, while HISS's scattered by 12%. For 24 of bare vacancies, the root mean square difference was 5% in HSE06 and DD-PBE0, 10% in r²SCAN and 14% in HISS. ", "lab_check": "We found no measurement of single hops in a film, or of H⁻'s, so only H⁺'s long-range diffusion was tested. For H⁺ in crystalline In₂O₃, HSE06's diffusivity at 450 °C was 6 times the measured one, within our bar of 30 times, but its activation energy was 44% (0.21 eV) too high, which misses our bar of 25%. In amorphous InGaZnO₄, HSE06's diffusivity (a geometric mean of eight cells) was off from four measured ones by a factor of 12 (from the logarithms' root mean square), within the bar of 30, being about 12 times too low at 100 °C and 19 times too high at 400. Its activation energy was 54% (0.44 eV) over the slope through those four, which misses the bar of 25%, and the other methods' were 46 to 68% over. The search was widened after the first comparison, in which HSE06 had a factor of 14 and 61%. The four are from one study, by way of a later paper's figure, of films rich in H whose ratio we took to be 1:1:1, and don't lie on one line: deuterium's slope up to 200 °C is 0.89 eV, and H's from 300 °C is 1.29. In crystalline ZnO, where we set no bar as measured slopes disagree, HSE06's diffusivity at 300 °C was about 85 times two measured ones, which traps may lower. Models of films' anneals and transistors' drift that were built on like calculations have missed their tests against measurements.", "cell": {"atoms": "In40 Ga8 Zn24 O96", "side_Å": 12.97, "film's_density_g/cm³": 6.31}, "site": "cell 5, site 160, an O that was chosen at random, apart from its cell's others", "charges": [{"charge": "+1", "start": {"hydrogen_is": "a hydroxyl", "hydrogen": [{"nearest_O_Å": 0.99, "next_O_Å": 1.67, "between_those_O_Å": 2.52, "nearest_O's_metals": "Ga at 1.87 Å (4 O), In at 2.18 Å (5 O)", "Bader_charge_e": 0.63}]}, "search": "33 relaxations at neighbouring places, 45 NEBs and 53 saddles", "hops": [{"hop": "the proton moves to another O", "saddles_on_the_way": 1, "H_moves_Å": [2.2], "film's_change": {"furthest_move": "In by 0.44 Å", "bonds_broken": "1 In–O"}, "saddle": {"its_unstable_mode_moves_most": "H", "hydrogen": [{"nearest_O_Å": 1.236, "next_O_Å": 1.29, "between_those_O_Å": 2.52, "nearest_O's_metals": "In at 2.17 Å (6 O), In at 2.19 Å (6 O), In at 2.20 Å (6 O)", "Bader_charge_e": 0.61}], "atoms_within_3.5_Å_of_the_moving_H_xyz": "H 0.00 0.00 0.00; O 1.16 -0.27 0.33; O -1.19 0.14 -0.47; Ga -1.85 -1.60 -0.44; O 0.90 2.47 -0.31; In 1.51 -2.31 -0.42; In -0.22 1.95 -1.98; O -0.55 -2.80 0.00; In 1.39 -0.82 2.41; In 2.79 1.12 -0.10; O -0.61 -1.65 2.63; O -2.03 2.03 1.36; In -0.13 2.81 1.53; O -0.20 0.38 -3.23; O 0.98 1.48 2.82; In -3.02 1.57 -0.54; O 2.60 0.49 -2.25", "imaginary_wavenumber_cm⁻¹": 1223}, "end": {"hydrogen_is": "a hydroxyl", "hydrogen": [{"nearest_O_Å": 0.984, "next_O_Å": 2.07, "between_those_O_Å": 3.04, "nearest_O's_metals": "In at 2.18 Å (6 O), In at 2.18 Å (6 O), In at 2.23 Å (6 O)", "Bader_charge_e": 0.62}]}, "end_over_the_start_eV": {"r²SCAN": 0.32, "HSE06": 0.37, "DD-PBE0": 0.36, "HISS": 0.38, "HSE06, relaxed": 0.35}, "barrier_eV": {"r²SCAN": 0.64, "HSE06": 0.73, "DD-PBE0": 0.73, "HISS": 0.84, "HSE06, relaxed": 0.69}, "barrier's_range_across_methods": {"eV": 0.2, "percent_of_their_mean": 27}, "zero-point_change_eV": -0.15, "rates": {"100 °C": {"prefactor_THz": 1700.0, "log10_of_the_rate_per_second": {"r²SCAN": 6.6, "HSE06": 5.4, "DD-PBE0": 5.3, "HISS": 3.9, "HSE06, relaxed": 5.9}, "range_in_decades": 2.7, "H's_rate_over_D's": 5.8}, "250 °C": {"prefactor_THz": 330.0, "log10_of_the_rate_per_second": {"r²SCAN": 8.4, "HSE06": 7.5, "DD-PBE0": 7.5, "HISS": 6.5, "HSE06, relaxed": 7.9}, "range_in_decades": 1.9, "H's_rate_over_D's": 3.3}, "400 °C": {"prefactor_THz": 160.0, "log10_of_the_rate_per_second": {"r²SCAN": 9.4, "HSE06": 8.7, "DD-PBE0": 8.7, "HISS": 7.9, "HSE06, relaxed": 9.0}, "range_in_decades": 1.5, "H's_rate_over_D's": 2.5}}}, {"hop": "the proton moves to another O", "saddles_on_the_way": 5, "H_moves_Å": [3.86], "film's_change": {"furthest_move": "O by 0.40 Å"}, "saddle": {"its_unstable_mode_moves_most": "H", "hydrogen": [{"nearest_O_Å": 1.201, "next_O_Å": 1.25, "between_those_O_Å": 2.45, "nearest_O's_metals": "In at 2.19 Å (5 O), In at 2.22 Å (5 O), In at 2.27 Å (5 O)", "Bader_charge_e": 0.6}], "atoms_within_3.5_Å_of_the_moving_H_xyz": "H 0.00 0.00 0.00; O -0.63 -0.90 -0.49; O 0.61 0.93 0.56; In -0.27 0.05 2.32; In -1.06 0.53 -2.14; O 1.23 -1.35 1.97; In 2.56 0.08 0.83; O 0.96 0.34 -2.53; Zn -0.57 2.63 0.66; In 1.02 -2.24 -1.27; O -1.27 2.26 -1.11; O 2.69 -1.32 -0.62; In -2.53 -1.98 -0.65; Zn 2.09 1.75 -1.94; O -2.15 -0.91 2.43; O -0.92 2.09 2.57", "imaginary_wavenumber_cm⁻¹": 862}, "end": {"hydrogen_is": "a hydroxyl", "hydrogen": [{"nearest_O_Å": 0.971, "next_O_Å": 2.25, "between_those_O_Å": 3.18, "nearest_O's_metals": "In at 2.20 Å (5 O), Zn at 2.22 Å (4 O), In at 2.22 Å (6 O)", "Bader_charge_e": 0.56}]}, "end_over_the_start_eV": {"r²SCAN": 0.42, "HSE06": 0.5, "DD-PBE0": 0.5, "HISS": 0.58}, "barrier_eV": {"r²SCAN": 0.71, "HSE06": 0.69, "DD-PBE0": 0.7, "HISS": 0.68, "HSE06, relaxed": 0.69}, "barrier's_range_across_methods": {"eV": 0.03, "percent_of_their_mean": 5}, "zero-point_change_eV": -0.1, "other_saddles_that_slow_it": [{"over_r²SCAN's_highest_eV": {"r²SCAN": -0.04, "HSE06": -0.06, "DD-PBE0": -0.07, "HISS": -0.15}, "imaginary_wavenumber_cm⁻¹": 636, "zero-point_change_eV": -0.06, "prefactor_THz": {"100 °C": 7.2, "250 °C": 3.9, "400 °C": 2.7}}, {"over_r²SCAN's_highest_eV": {"r²SCAN": -0.06, "HSE06": -0.11, "DD-PBE0": -0.12, "HISS": -0.21}, "imaginary_wavenumber_cm⁻¹": 180, "zero-point_change_eV": 0.04, "prefactor_THz": {"100 °C": 4.3, "250 °C": 5.9, "400 °C": 6.9}}, {"over_r²SCAN's_highest_eV": {"r²SCAN": -0.07, "HSE06": -0.09, "DD-PBE0": -0.1, "HISS": -0.19}, "imaginary_wavenumber_cm⁻¹": 172, "zero-point_change_eV": 0.02, "prefactor_THz": {"100 °C": 1.5, "250 °C": 1.8, "400 °C": 2.0}}], "rates": {"100 °C": {"prefactor_THz": 38.0, "log10_of_the_rate_per_second": {"r²SCAN": 3.1, "HSE06": 3.7, "DD-PBE0": 3.7, "HISS": 4.3, "HSE06, relaxed": 3.7}, "range_in_decades": 1.2, "H's_rate_over_D's": 1.7}, "250 °C": {"prefactor_THz": 17.0, "log10_of_the_rate_per_second": {"r²SCAN": 5.6, "HSE06": 6.0, "DD-PBE0": 6.0, "HISS": 6.5, "HSE06, relaxed": 6.0}, "range_in_decades": 1.0, "H's_rate_over_D's": 1.6}, "400 °C": {"prefactor_THz": 11.0, "log10_of_the_rate_per_second": {"r²SCAN": 7.0, "HSE06": 7.3, "DD-PBE0": 7.3, "HISS": 7.7, "HSE06, relaxed": 7.3}, "range_in_decades": 0.8, "H's_rate_over_D's": 1.6}}, "notes": ["At the end, relaxing in HSE06 led to another structure, with a move of 0.5 Å, so that has no value.", "Its rates, and H's over D's (in r²SCAN), count the other saddles given too, while the barrier and the prefactor beside them are those of r²SCAN's highest alone. A height over it is from single points at both saddles, as the search left them, with spin tested only at a narrow gap. Relaxed HSE06 takes HSE06's."]}, {"hop": "the proton moves to another O", "saddles_on_the_way": 4, "at_the_highest": "a rearrangement on the way", "H_moves_Å": [3.41], "film's_change": {"furthest_move": "In by 1.80 Å", "move_over_0.5_Å": "2 In, 1 O and 1 Zn", "bonds_broken": "3 In–O and 2 Zn–O", "bonds_made": "3 In–O and 1 Zn–O"}, "saddle": {"its_unstable_mode_moves_most": "H", "hydrogen": [{"nearest_O_Å": 0.965, "next_O_Å": 2.2, "between_those_O_Å": 2.91, "nearest_O's_metals": "In at 2.21 Å (5 O), In at 2.23 Å (5 O), In at 2.27 Å (5 O)", "Bader_charge_e": 0.57}], "atoms_within_3.5_Å_of_the_moving_H_xyz": "H 0.00 0.00 0.00; O -0.36 -0.34 -0.83; O 0.94 1.94 0.41; O 1.56 -0.46 1.69; In 0.14 1.02 2.14; In 1.41 -1.55 -1.58; O -1.73 -0.04 2.03; In -0.63 1.37 -2.23; In -2.38 -1.23 -1.00; In 2.79 1.06 0.30; O 0.96 -2.90 0.05; O 3.01 -0.53 -0.90; Ga 1.30 -2.28 1.82; O 1.35 1.20 -2.70; Ga -1.92 -1.90 2.15; O -2.22 -2.61 0.51; O -2.47 0.31 -2.44", "imaginary_wavenumber_cm⁻¹": 126}, "end": {"hydrogen_is": "a hydroxyl", "hydrogen": [{"nearest_O_Å": 1.003, "next_O_Å": 1.63, "between_those_O_Å": 2.62, "nearest_O's_metals": "In at 2.20 Å (5 O), In at 2.25 Å (5 O), In at 2.26 Å (5 O)", "Bader_charge_e": 0.61}]}, "end_over_the_start_eV": {"r²SCAN": 0.62, "HSE06": 0.56, "DD-PBE0": 0.56, "HISS": 0.47, "HSE06, relaxed": 0.56}, "barrier_eV": {"r²SCAN": 0.82, "HSE06": 0.82, "DD-PBE0": 0.81, "HISS": 0.77}, "barrier's_range_across_methods": {"eV": 0.05, "percent_of_their_mean": 6}, "zero-point_change_eV": -0.02, "other_saddles_that_slow_it": [{"over_r²SCAN's_highest_eV": {"r²SCAN": -0.15, "HSE06": -0.19, "DD-PBE0": -0.19, "HISS": -0.24}, "imaginary_wavenumber_cm⁻¹": 636, "zero-point_change_eV": -0.06, "prefactor_THz": {"100 °C": 7.2, "250 °C": 3.9, "400 °C": 2.7}}], "rates": {"100 °C": {"prefactor_THz": 11.0, "log10_of_the_rate_per_second": {"r²SCAN": 1.9, "HSE06": 2.0, "DD-PBE0": 2.0, "HISS": 2.6}, "range_in_decades": 0.7, "H's_rate_over_D's": 1.1}, "250 °C": {"prefactor_THz": 12.0, "log10_of_the_rate_per_second": {"r²SCAN": 5.1, "HSE06": 5.2, "DD-PBE0": 5.2, "HISS": 5.6}, "range_in_decades": 0.5, "H's_rate_over_D's": 1.2}, "400 °C": {"prefactor_THz": 12.0, "log10_of_the_rate_per_second": {"r²SCAN": 6.8, "HSE06": 6.9, "DD-PBE0": 6.9, "HISS": 7.3}, "range_in_decades": 0.5, "H's_rate_over_D's": 1.3}}, "notes": ["At the saddle, relaxing in HSE06 led to another structure, with a move of 1.0 Å, so that has no value.", "Its rates, and H's over D's (in r²SCAN), count the other saddle given too, while the barrier and the prefactor beside them are those of r²SCAN's highest alone. A height over it is from single points at both saddles, as the search left them, with spin tested only at a narrow gap."]}], "notes": ["It also shifts to and from a neighbouring place, over less than 0.2 eV and with too low a barrier back to count as a hop."]}, {"charge": "−1", "start": {"hydrogen_is": "H on metal", "hydrogen": [{"nearest_O_Å": 2.483, "its_metals": "Zn at 1.70 Å (3 O), In at 1.89 Å (5 O)", "Bader_charge_e": -0.44}]}, "search": "22 relaxations at neighbouring places, 18 NEBs and 25 saddles", "ionising": "It can give electrons to the conduction band, as it becomes a hydroxyl. In r²SCAN the lowest such way found has its top 0.94 eV over the start. That is only an upper bound, and has no rate, since the band lies well over its true edge at this k-point.", "hops": [{"hop": "H moves among the metals", "saddles_on_the_way": 1, "H_moves_Å": [2.87], "film's_change": {"furthest_move": "O by 0.74 Å", "move_over_0.5_Å": "1 O", "bonds_made": "1 Zn–O"}, "saddle": {"its_unstable_mode_moves_most": "H", "hydrogen": [{"nearest_O_Å": 2.575, "its_metals": "Zn at 1.61 Å (4 O)", "Bader_charge_e": -0.4}], "atoms_within_3.5_Å_of_the_moving_H_xyz": "H 0.00 0.00 0.00; Zn 0.35 1.18 1.03; O -0.38 -0.21 2.54; O 1.01 2.25 -0.75; O -0.73 -1.93 -1.57; O 1.37 0.14 -2.43; In -0.24 1.57 -2.41; O -1.18 2.52 0.95; O 2.36 -1.72 0.74; Zn -2.51 1.69 -0.16; In 1.06 -1.69 2.29; O -0.88 -2.64 1.27; In -2.20 -1.10 1.81; Ga 0.93 -1.66 -2.41; In 2.72 1.12 -0.97; O -2.19 0.65 -2.12; O -3.32 0.13 0.58; Ga -2.33 -1.23 -2.14", "imaginary_wavenumber_cm⁻¹": 184}, "end": {"hydrogen_is": "H on metal", "hydrogen": [{"nearest_O_Å": 2.274, "its_metals": "Zn at 1.69 Å (4 O), In at 1.94 Å (5 O)", "Bader_charge_e": -0.42}]}, "end_over_the_start_eV": {"r²SCAN": 0.19, "HSE06": 0.17, "DD-PBE0": 0.18, "HISS": 0.19, "HSE06, relaxed": 0.21}, "barrier_eV": {"r²SCAN": 0.57, "HSE06": 0.61, "DD-PBE0": 0.62, "HISS": 0.68, "HSE06, relaxed": 0.62}, "barrier's_range_across_methods": {"eV": 0.12, "percent_of_their_mean": 19}, "zero-point_change_eV": -0.07, "rates": {"100 °C": {"prefactor_THz": 170.0, "log10_of_the_rate_per_second": {"HSE06": 5.9, "DD-PBE0": 5.9, "HISS": 5.0, "HSE06, relaxed": 5.9}, "range_in_decades": 0.9, "H's_rate_over_D's": 1.5}, "250 °C": {"prefactor_THz": 130.0, "log10_of_the_rate_per_second": {"HSE06": 8.2, "DD-PBE0": 8.2, "HISS": 7.5, "HSE06, relaxed": 8.2}, "range_in_decades": 0.7, "H's_rate_over_D's": 1.4}, "400 °C": {"prefactor_THz": 120.0, "log10_of_the_rate_per_second": {"HSE06": 9.5, "DD-PBE0": 9.5, "HISS": 9.0, "HSE06, relaxed": 9.5}, "range_in_decades": 0.5, "H's_rate_over_D's": 1.3}}, "notes": ["At the saddle, in r²SCAN, the highest filled level lies over the conduction edge or within 0.3 eV of it, so in a larger cell the band may take its electrons."]}, {"hop": "from H on metal to a hydroxyl", "saddles_on_the_way": 1, "H_moves_Å": [2.06], "film's_change": {"furthest_move": "O by 0.55 Å", "move_over_0.5_Å": "1 O", "bonds_broken": "1 In–O"}, "saddle": {"its_unstable_mode_moves_most": "H", "hydrogen": [{"nearest_O_Å": 1.437, "next_O_Å": 2.68, "between_those_O_Å": 3.1, "nearest_O's_metals": "Ga at 1.83 Å (4 O), In at 2.10 Å (6 O), In at 2.35 Å (6 O)", "its_metals": "In at 1.83 Å (4 O), Zn at 1.90 Å (3 O)", "Bader_charge_e": -0.06}], "atoms_within_3.5_Å_of_the_moving_H_xyz": "H 0.00 0.00 0.00; O -0.89 -0.67 -0.91; In 1.64 0.80 -0.17; Zn -0.54 0.79 1.64; Ga -0.74 -2.41 -0.35; O -1.85 1.83 0.64; In -2.53 0.64 -1.04; O -1.43 -0.79 2.35; O 0.95 -2.77 0.36; O 1.13 -0.73 -2.81; O 1.02 2.99 0.12; O 3.19 -0.76 -0.37; O 0.63 1.67 2.94", "imaginary_wavenumber_cm⁻¹": 982}, "end": {"hydrogen_is": "a hydroxyl", "hydrogen": [{"nearest_O_Å": 0.994, "next_O_Å": 2.67, "between_those_O_Å": 2.8, "nearest_O's_metals": "Ga at 1.88 Å (4 O), In at 2.17 Å (6 O), In at 2.43 Å (6 O)", "Bader_charge_e": 0.48}], "trapped_electrons": {"of_the_highest_filled_level": "In with 4 O has 19% (and gains 0.79 e), Zn with 3 O has 11% (and gains 0.22 e)", "closest_of_those_metals": "In–Zn at 2.70 Å, against 3.28 in the perfect film"}}, "end_over_the_start_eV": {"r²SCAN": 0.43, "HSE06": 0.41, "DD-PBE0": 0.42, "HISS": 0.56, "HSE06, relaxed": 0.38}, "barrier_eV": {"r²SCAN": 0.94, "HSE06": 0.95, "DD-PBE0": 0.96, "HISS": 1.06, "HSE06, relaxed": 0.92}, "barrier's_range_across_methods": {"eV": 0.15, "percent_of_their_mean": 15}, "zero-point_change_eV": -0.07, "rates": {"100 °C": {"prefactor_THz": 340.0, "log10_of_the_rate_per_second": {"HSE06": 1.8, "DD-PBE0": 1.6, "HISS": 0.2, "HSE06, relaxed": 2.2}, "range_in_decades": 2.0, "H's_rate_over_D's": 2.7}, "250 °C": {"prefactor_THz": 160.0, "log10_of_the_rate_per_second": {"HSE06": 5.1, "DD-PBE0": 5.0, "HISS": 4.0, "HSE06, relaxed": 5.4}, "range_in_decades": 1.4, "H's_rate_over_D's": 1.9}, "400 °C": {"prefactor_THz": 120.0, "log10_of_the_rate_per_second": {"HSE06": 7.0, "DD-PBE0": 6.9, "HISS": 6.1, "HSE06, relaxed": 7.2}, "range_in_decades": 1.1, "H's_rate_over_D's": 1.7}}, "notes": ["At the saddle, in r²SCAN, the highest filled level lies over the conduction edge or within 0.3 eV of it, so in a larger cell the band may take its electrons.", "At the end, in r²SCAN, the highest filled level lies over the conduction edge or within 0.3 eV of it, so in a larger cell the band may take its electrons."]}]}], "note_on_the_runs": "A run of rough relaxations has up to four, with the time of all and the steps of the longest.", "run_times": ["rough r²SCAN relaxations of a search, in our DFT code, 15 runs (169 atoms): 145 to 569 s each on 8 vCPUs (AMD EPYC).", "rough r²SCAN bands, with their saddles and descents, in our DFT code, 63 runs (169 atoms): 132 to 2,428 s each on 8 vCPUs (AMD EPYC, Intel Xeon).", "r²SCAN saddle search and single point, in our DFT code, 6 runs (169 atoms): 230 to 370 s each on 8 vCPUs (AMD EPYC).", "single points in HSE06, DD-PBE0, HISS, with the search for lower states, in our DFT code, 10 runs (169 atoms): 38 to 128 s each on one H200.", "HSE06 saddle search and single point, in our DFT code, 5 runs (169 atoms): 28 to 73 s each on one H200.", "r²SCAN relaxation and single point, in our DFT code, 5 runs (169 atoms): 259 to 357 s each on 8 vCPUs (AMD EPYC).", "HSE06 relaxation and single point, in our DFT code, 5 runs (169 atoms): 22 to 32 s each on one H200.", "the whole cell's rough r²SCAN force constants, by finite differences, in our DFT code, 7 runs (169 atoms): 176 to 213 s each on one H200.", "the whole cell's rough r²SCAN force constants, by finite differences, in our DFT code, 3 runs (169 atoms): 201 to 238 s each on one H100.", "single points in r²SCAN, HSE06, DD-PBE0, HISS, with the search for lower states, in our DFT code, 5 runs (169 atoms): 46 to 50 s each on one H100."]}